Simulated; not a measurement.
{"formula": "Sr7Zr(BO3)6", "space_group": "R-3", "property": "pair of antisites", "of": {"defect": "Sr and Zr on each other's sites", "charge": 0}, "method": {"name": "r²SCAN supercell, relaxed in a fixed cell", "program": "dft", "known_error": "It wasn't checked against measurement; in our tests larger cells changed it by up to 0.52 eV, and may change it by more where the two atoms aren't neighbours or leave their sites."}, "notes": ["Two nearby atoms of unlike elements, from among B, Sr and Zr, were exchanged in a supercell of 128 atoms that repeats every 12.5 Å, and all atoms were relaxed in the fixed cell.", "Only the neutral defect was calculated, though in a crystal with a gap a charged one may cost less.", "An element's sites are numbered in the order in which the structure lists them.", "The remaining notes are on the crystal's structure and ground state.", "The gap in r²SCAN is typically 20 to 30% too narrow, by our tests."], "values": {"energy_to_exchange_two_nearby_atoms_eV": 1.1}, "structure": {"cell": {"a": 12.511, "c": 9.448}, "sites": [["Sr", "3a", 0, 0, 0], ["Sr", "18f", 0.0415, 0.4618, 0.3177], ["Zr", "3b", 0, 0, 0.5], ["B", "18f", 0.055, 0.1997, 0.2426], ["O", "18f", 0.0093, 0.7441, 0.7973], ["O", "18f", 0.0423, 0.1575, 0.3837], ["O", "18f", 0.0501, 0.8678, 0.1564]], "relaxed_in": "r²SCAN", "starting_structure": "a calculated one from the Materials Cloud three-dimensional crystals database, as copied in the data set Massive Atomic Diversity"}, "ground_state": {"method": "r²SCAN", "program": "dft", "energy_above_hull_meV_per_atom": 0, "magnetic_order": "none"}, "notes_on_the_results": {"notes": ["The cheapest pair that stays exchanged is Sr1–Zr (4.72 Å), whose exchange takes 1.10 eV.", "The mean distance to the atoms that were nearest to each site goes from 2.52 to 2.12 Å with Zr on Sr1's site (6 O) and from 2.08 to 2.51 Å with Sr on Zr's site (6 O). The distances that shorten by 0.4 Å or more, to under 3.6 Å, are 3 O–Zr from 2.52 to 2.12 Å, 3 O–Sr from 2.93 to 2.52 Å, 3 O–Sr from 3.29 to 2.57 Å, 6 O–Sr from 3.85 to 3.03 Å, 15 O–O from 3.56 to 3.01 Å and 3 O–O from 3.74 to 3.24 Å. In all, 6 O move by 0.6 to 0.7 Å.", "The crystal's gap in r²SCAN is 4.68 eV, and the swap leaves no level deep in it, and no free electrons or holes. Its filled levels lie up to about 0.2 eV above the valence band.", "A learned potential (PET-OMat) gave DFT its first guesses, and found no other low minimum by pushing the atoms around this pair, leaving aside any in which it goes back. Also relaxed: Sr2–Zr (3.55 Å), 0.71 eV higher; B–Sr1 (5.94 Å) from its first guess, 6.36 eV higher; B–Sr1 (5.94 Å) from a pushed guess, 6.69 eV higher. B–Sr1 (3.20 Å) doesn't count, since on relaxing one of the two atoms goes back to its own site. B–Sr1 (5.94 Å), which is much dearer, fails a check, so its own energy is unsure. Of the 59 atoms over 5.1 Å away, it moves 2 by more than the 0.5 Å that is allowed. The largest such move is O's 1.01 Å, so the supercell may be too small for it, or the crystal unstable. Further pairs were relaxed only with that potential, which puts B–Zr (3.30 Å), B–Sr2 (3.44 Å), B–Sr2 (3.15 Å) and 3 more higher, though it can misrank them."]}, "run_times": {"this_property": ["The learned potential PET-OMat, relaxations of a supercell with an antisite pair, 2 runs (128 atoms): 3.7 min (8 defect positions) and 5.4 min (2 defect positions) on 16 vCPUs.", "r²SCAN relaxation in a fixed cell, 8 runs (128 atoms, 4 k-points): from 30 s (6 steps) to 3.5 min (19 steps) on 16 vCPUs, summing to 11 min.", "r²SCAN single point, 15 runs: from 7 s (32 atoms, 4×4×4 k-mesh) to 1.8 min (128 atoms, 16 k-points) on 16 vCPUs, summing to 12 min.", "r²SCAN single point (32 atoms, 16 k-points): 12 s on 4 vCPUs (Intel Xeon).", "Together these used 8.6 vCPU-hours.", "Its runs, timed or not, include those on the perfect crystal."]}}